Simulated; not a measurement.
{"formula": "KAgAl2Br8", "space_group": "P-3", "property": "band gap", "method": {"name": "HSE06, without phonons or spin–orbit coupling, but for the values that name the coupling", "program": "dft"}, "structure": {"cell": {"a": 6.654, "c": 9.606}, "sites": [["K", "1a", 0, 0, 0], ["Ag", "1b", 0, 0, 0.5], ["Al", "2d", "1/3", "2/3", 0.2464], ["Br", "2d", "1/3", "2/3", 0.0067], ["Br", "6g", -0.0006, 0.3381, 0.3195]], "relaxed_in": "r²SCAN+rVV10", "starting_structure": "a calculated one from the Alexandria database"}, "values": {"band_gap_eV": 4.43, "gap_type": "indirect", "valence_top_at": "M", "conduction_bottom_at": "Γ", "least_direct_gap_eV": 4.53, "least_direct_gap_at": "Γ", "band_gap_with_spin_orbit_eV": 4.41}, "ground_state": {"method": "r²SCAN+rVV10", "program": "dft", "energy_above_hull_meV_per_atom": 6, "band_gap_eV": 3.65, "magnetic_order": "none"}, "notes_on_the_results": {"notes": ["The gap with spin–orbit coupling is HSE06's, less the 0.02 eV that the coupling takes from the gap in r²SCAN on this structure."], "on_the_method": {"known_error": "In our tests on ten ionic halides to which it gave 4 to 6 eV, HSE06 was 1.1 to 2.6 eV narrower than the measured band gap."}}, "run_times": {"this_property": ["HSE06 single point with band energies (12 atoms, 18 k-points, bands at 3 k-points): 25 s on 16 vCPUs (Intel Xeon).", "r²SCAN single point, 2 runs (12 atoms): 7 s (24 k-points) and 25 s (150 k-points) on 4 vCPUs (Intel Xeon).", "r²SCAN single point with band energies, 2 runs (12 atoms, 24 k-points): 12 s (bands at 25 k-points) and 29 s (bands at 39 k-points) on 4 vCPUs (Intel Xeon).", "r²SCAN+SOC single point with band energies (12 atoms, 24 k-points, with a search for the band edges over many further k-points): 16 s on 16 vCPUs (Intel Xeon).", "Together these used 16 vCPU-minutes.", "Of these, the runs added for a study of the band edges with spin–orbit coupling (methods run: r²SCAN, r²SCAN+SOC) used 9.1 vCPU-minutes.", "A calculation may also rest on runs that weren't added for it."]}}